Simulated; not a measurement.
{"formula": "Zr3Ti2Zn3", "space_group": "Immm", "property": "magnetic moments under pressure", "method": {"name": "r²SCAN, from cells of slightly less and more volume with the shape and atoms relaxed, at 0 K", "program": "dft", "known_error": "In our tests of r²SCAN on three strongly magnetic metals, the net moment's fall with pressure was within 12% of the measured one in two of them, but three times too small in YFe₂, and in 29 crystals whose d ln m/d ln V was 1 or more, another meta-GGA found no magnetic order in half, and typically differed by a factor of two in the rest."}, "notes": ["The remaining notes are on the crystal's structure and ground state.", "r²SCAN can give a metal moments that are too large, or that the real one lacks, and can choose the wrong order."], "caution": "The crystal's structure or ground state is in some doubt; see the notes after the results.", "values": {"log_moment_slope_with_log_volume": 2.0, "hydrostatic_bulk_modulus_GPa": 111}, "structure": {"cell": {"a": 3.32, "b": 4.63, "c": 18.993}, "sites": [["Zr", "2a", 0, 0, 0], ["Zr", "4j", 0.5, 0, 0.3752], ["Ti", "4i", 0, 0, 0.2427], ["Zn", "2c", 0.5, 0.5, 0], ["Zn", "4j", 0.5, 0, 0.1284]], "relaxed_in": "r²SCAN", "starting_structure": "a calculated one from the Alexandria database"}, "ground_state": {"method": "r²SCAN", "program": "dft", "energy_above_hull_meV_per_atom": 34, "magnetic_order": "ferromagnetic", "kind_of_order_is_decided_in_this_method": false}, "notes_on_the_results": {"notes": ["With 2% less and more volume (steps of 0.02 in ln V), and the shape and atoms relaxed, in the same magnetic order, the pressure changes by +2.30 and −2.12 GPa, which is a bulk modulus of 111 GPa. Each 1% of volume changes a by 0.32%, b by 0.32% and c by 0.36%.", "The integral of the spin density's size, which is 0.24 μB per atom, changes by −3.93% when squeezed and by +4.08% when stretched, so d ln m/d ln V is 2.00. The net moment changes by −0.025 and +0.022 μB per formula unit.", "The remaining notes are on the crystal's structure and ground state.", "The magnetic order is undecided, since the lowest states are too close to rank with confidence."]}, "run_times": {"this_property": ["r²SCAN relaxation in a fixed cell, 8 runs (8 atoms, 640 k-points, spin-polarised): from 14 s to 52 s (both of those: 2 steps) on 16 vCPUs, summing to 3.4 min."]}}